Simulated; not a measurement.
{"formula": "Ca3Cu2Zn2As4", "space_group": "P-3m1", "property": "point defect", "of": {"defect": "Dy on Ca's site", "site": ["Ca", "1a", 0, 0, 0]}, "method": {"name": "HSE06 supercell at one k-point, with the atoms held where r²SCAN left them after a search in PBEsol, and corrected for its size, with the 4f electrons of Dy held in the core, as many as Dy³⁺ has", "program": "VASP 6.6.1, with our DFT code for the band gap and the permittivities, our DFT code for the step to the valence-band top, and pydefect 0.10.1 for the correction", "known_error": "This sort of defect wasn't checked systematically, but donors' levels deeper than 0.1 eV were 0.3 eV from measured ones on average, and anion vacancies' 0.5 eV; any level at which the 4f shell of Dy gains or loses an electron is missing, and so is any charge that needs one. Any check of this hybrid's levels against measurement, here or in the notes, used r²SCAN's step from the supercell's highest filled level to the valence-band top. None was repeated with the hybrid's own step, which is used here. That step is calculated in our DFT code, and is taken to be the same in VASP."}, "notes": ["Only the nearest neighbours are listed, so longer bonds may be left out."], "caution": "Some of these results are doubtful; see the notes after them.", "values": {"host_band_gap_eV": 0.67, "stable_charges": [1, 0], "further_charges_may_be_stable": true, "transition_levels": [{"charges": "+1/0", "above_valence_band_eV": null, "below_conduction_band_eV": null}]}, "structure": {"cell": {"a": 4.155, "c": 14.911}, "sites": [["Ca", "1a", 0, 0, 0], ["Ca", "2c", 0, 0, 0.2661], ["Cu", "2d", "1/3", "2/3", 0.1347], ["Zn", "2d", "1/3", "2/3", 0.5616], ["As", "2d", "1/3", "2/3", 0.3876], ["As", "2d", "1/3", "2/3", 0.8669]], "relaxed_in": "r²SCAN", "starting_structure": "a calculated one from the Open Quantum Materials Database"}, "ground_state": {"method": "r²SCAN", "program": "our DFT code", "energy_above_hull_meV_per_atom": 0, "magnetic_order": "none"}, "notes_on_the_results": {"notes": ["Charges from +1 to −3 were calculated, in a supercell of 77 atoms whose images lie 11.0 Å apart. There, at one mean-value k-point, away from Γ, VASP relaxed 19 defect structures with PBEsol, and then, with r²SCAN, the best at each charge that the defect held. A relaxation stops, often at its first step in the second functional, once it is predicted to gain under 4 meV more in the first or 8 meV in the second, and that gain is counted. One that runs out of steps may have up to 50 meV left. The size correction (after Kumagai and Oba) uses a static permittivity of 17 to 21 by axis, from our DFT code's perturbation theory with r²SCAN. That functional gives this crystal a direct gap of only 0.21 eV, so the permittivity is a rough one, from a coarse k-mesh that avoids the points of high symmetry. Of two sites it is on the one that is lowest at a charge of +1, by 0.09 eV in PBEsol. Its other charges were started only there, and on another site its levels may differ.", "VASP then ran HSE06 on three of the defect's structures and on the perfect cell, with the atoms held. Those are the states that were stable in r²SCAN or might become so, and the hybrid hasn't tested any other charge. The valence-band top is the perfect cell's highest level, moved by HSE06's own step from its k-point to the true top, and the gap of 0.7 eV is HSE06's by our DFT code. The step from the perfect cell's highest filled level to the valence-band top is 0.56 eV, by two HSE06 runs in our DFT code on r²SCAN's structures: the perfect supercell at its one k-point, and the crystal's own cell on a k-mesh. Having only one k-point shifts that level, usually downwards through the exact exchange, and counting the step from it cancels that error.", "A carrier that is widely spread in r²SCAN isn't shown to be localised in the hybrid. In so small a cell its exchange with itself and the size correction then make its level too deep, so that isn't settled.", "As the Fermi level rises through the gap, the defect's charge goes from +1 to 0. (+1/0) isn't settled, and came out 0.45 eV above the valence-band top and 0.22 eV below the conduction-band bottom. No negative state was found to be stable in the gap (though the crossing (0/−1) lies only 0.04 eV inside the conduction band).", "Counting from the valence-band top, the study from r²SCAN's energies, in the same gap, has (+1/0) at 0.61 eV.", "At a charge of +1, it has 6 As at 3.05 Å and 6 Cu at 3.10 Å, where Ca had 6 As at 3.11 Å and 6 Cu at 3.13 Å. At a charge of 0, with one unpaired electron and 39% of the atoms' spin on one Dy, it has 6 As at 3.05 to 3.08 Å and 6 Cu at 3.08 to 3.11 Å, where Ca had 6 As at 3.11 Å and 6 Cu at 3.13 Å.", "The 4f electrons of Dy are held in the core, so any band edge, level or trapping that they would bring is left out. At a charge of −1 the extra electrons spread widely from each of the search's usual starting structures that settled in PBEsol, whose conduction band lies too low. A DX centre isn't ruled out.", "The remaining notes are on the crystal's structure and ground state.", "In r²SCAN, a gap as narrow as this crystal's is often half the real one, or less."]}, "run_times": {"this_property": ["Our DFT code, r²SCAN single point (11 atoms, 72 k-points): 8 s on 4 vCPUs (AMD EPYC).", "Our DFT code, HSE06 single point with band energies, 3 runs (11 atoms, 98 k-points): from 69 s (bands at 1 k-point) to 2.2 min (bands at 4 k-points) on 16 vCPUs (AMD EPYC), summing to 4.7 min.", "Our DFT code, r²SCAN single point with band energies (11 atoms, 98 k-points, bands at 4 k-points): 7 s on 4 vCPUs (AMD EPYC).", "Our DFT code, r²SCAN DFPT permittivity and Born charges with their ground state (11 atoms, 54 k-points): 3.0 min on 16 vCPUs (AMD EPYC).", "Our DFT code, r²SCAN DFPT Γ-point phonons with their ground state (11 atoms, 54 k-points): 8.1 min on 16 vCPUs (AMD EPYC).", "pydefect, finite-size charge corrections, 24 runs: 2 to 4 s each on 4 vCPUs (AMD EPYC), summing to 63 s.", "Our DFT code, HSE06 single point of the perfect supercell for the step to the valence-band top (77 atoms, 1 k-point): 22 s on 16 vCPUs (Intel Xeon).", "Our DFT code, HSE06 single point with band edges for the step to the valence-band top (11 atoms, 98 k-points): 12 s on 16 vCPUs (Intel Xeon).", "Its runs, timed or not, include those on the perfect crystal, and the semilocal search for the defect's structures."]}}